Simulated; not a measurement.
{"film": "amorphous InGaZnO₄ of low density (5.53 g/cm³)", "defect": "one added H", "method": "Plane-wave PAW DFT in VASP 6.6.1, with the potentials In_d, Ga_d_GW, Zn, O and H, at 450 eV, in a periodic amorphous cell of about 72 metal atoms, made self-consistent at the one k-point (¼, ¼, ¼). Each run begins with a rough one in PBEsol, which in a charged cell gives a BRMIX warning, as it starts from neutral atoms. Every run is a single point at a structure that r²SCAN relaxed in our DFT code, in a cell that a learned potential had quenched. A defect's structure is a minimum from a search about one site. It needn't be the lowest there, nor its charge the stable one. The cell has one defect for about 100 O, and a uniform background cancels any charge. Its O are matched to the perfect film's by the least movement, which also names any vacant site, and a distance from the defect is from the nearest of that site and its H. r²SCAN and LAK are meta-GGAs, and HSE06 is a screened hybrid. A quadrupole coupling, as NMR sees it, is C_Q = eQV_zz/h, where V_zz is the largest principal value in size of the electric field gradient at the nucleus, with the atoms at rest and no spin. η is that tensor's asymmetry, from 0 to 1, and near 1 the sign of C_Q means little. Q is 2.85783 for ²H, −25.58 for ¹⁷O, 772 for ¹¹⁵In, 107 for ⁷¹Ga and 122 for ⁶⁷Zn, in mb (Pyykkö, Mol. Phys. 116, 1328, 2018), the last good to 8%. The cores are frozen, so their polarisation is left out. The atoms described are any H, any hydroxyl's O, the nearest metal to any H on metal and, where electrons are trapped, the nearby metal or pair of metals whose spheres gain most s electrons in r²SCAN. Beside an H, those must also match the metals that hold the electrons in our DFT code. If that leaves no O or no metal, the most changed one is added, which is that within 4 Å whose 1s level the defect moves most, up or down. In, Ga and Zn count as bonded to O within 2.65, 2.35 and 2.5 Å, and to H within 2.45, 2.2 and 2.25, and H to O within 1.3.", "film's_making": "The film is modelled by 8 cubic, periodic and stoichiometric cells of 168 atoms, with no surface and no hydrogen of their own. A learned potential cooled each from a melt, at 10 K/ps from 1,900 to 700 K, in a swollen box that it then released, which left it less dense, with wider voids. r²SCAN relaxed the cells to zero pressure, though a cube keeps a shear stress of about 1 GPa, and aged them: it put a vacancy (neutral, and +2) or a proton at each O, or a hydride beside each metal atom, relaxed, undid that and relaxed again, and kept any form that was over 0.04 eV lower with no O–O or metal–metal bond. A wider search can still find lower ones. A sputtered or ALD film isn't made so, and its structure may differ.", "known_errors": "Against PySCF's r²SCAN with all electrons in 11 small molecules, the gradients at In, Ga and Zn were on average 10 to 12% too small with the usual potentials, and 2 to 4% with semicore ones, which free the next s and p shells. With either they were about 4% too small at O, and 3% too large at H. In four cells of amorphous InGaZnO₄, semicore potentials raised In's by 10%, Ga's by 9% and Zn's by 4%. No value here is corrected for that. In five defects' cells with the usual potentials, a cutoff of 600 eV or four k-points moved an element's in r²SCAN by under 1% on average. No larger cell was tried, and no second code has repeated a film.", "lab_check": "Against seven measured couplings of Zn, Ga and O in crystalline oxides and hydroxides, r²SCAN's median miss was 20%, which misses our bar of 15%, LAK's 20% and HSE06's 18%. r²SCAN's were 20 to 26% too small at three Ga, 43% at the one Zn, and up to 17% too large at three O. With semicore potentials, which we tried afterwards, its median miss was 18%. We found none at In or H, or in a film.", "series": "Quadrupole couplings: added H atoms in amorphous InGaZnO₄ of low density (5.53 g/cm³)", "cell": {"name": "cell 8, site 85", "atoms_with_no_defect": "In24 Ga24 Zn24 O96", "side_Å": 13.19, "film's_density_g/cm³": 5.53}, "charge": "−1", "hydrogen_is": "a hydroxyl", "atoms_within_4_Å_of_the_defect_or_described_below,_by_their_numbers_in_this_cell,_xyz_in_Å": "H 168: 0.00 0.00 0.00; O 154: 0.21 0.98 0.02; O 95: -0.01 -1.62 -0.15; Ga 26: 1.90 0.77 0.95; Zn 63: -0.62 1.49 -1.71; Zn 59: 1.87 -1.95 -0.46; Ga 30: -0.77 -2.23 1.43; O 107: 2.78 -0.15 -0.38; In 4: -1.33 -1.76 -1.88; O 163: 1.83 -0.48 2.28; O 116: -0.73 -0.08 -2.90; O 72: -1.93 -0.98 2.10; O 81: -2.97 -1.79 -0.58; Zn 69: -1.94 0.77 2.90; O 117: -0.21 1.65 3.27; O 98: 2.19 2.40 1.72; O 153: -2.55 2.19 -1.51; Zn 57: 0.44 3.09 2.07; O 131: -0.97 3.57 0.82; In 15: -3.70 -0.42 0.96; Zn 64: 1.08 0.35 3.81; In 21: -2.99 2.63 0.69", "about_this_form": ["Its H is bonded as at charge +1, and metals nearby trap the two further electrons. Except in Ga-rich films with no In, such forms nearly always lie over their site's form at +1 in HSE06, even with the Fermi level at the conduction edge."], "nuclei": [{"nucleus": "²H of atom 168", "is": "a hydroxyl's H", "neighbours_(and_how_many_O_each_metal_has)": "nearest O at 1.000 and 1.62 Å; its O has Ga at 1.94 Å (4 O), Zn at 1.98 Å (4 O)", "C_Q_MHz": {"r²SCAN": 0.19, "LAK": 0.187, "HSE06": 0.19}, "η": {"r²SCAN": 0.17, "LAK": 0.18, "HSE06": 0.17}}, {"nucleus": "¹⁷O of atom 154", "is": "a hydroxyl's O", "neighbours_(and_how_many_O_each_metal_has)": "Ga at 1.94 Å (4 O), Zn at 1.98 Å (4 O); H at 1.000 Å", "from_the_defect_Å": 1.0, "in_the_perfect_film": "Ga at 1.84 Å (4 O), Zn at 1.89 Å (4 O), Zn at 1.95 Å (4 O)", "moved_from_there_Å": 0.46, "in_the_perfect_film_in_r²SCAN": {"C_Q_MHz": 5.61, "η": 0.42}, "C_Q_MHz": {"r²SCAN": 6.49, "LAK": 6.33, "HSE06": 6.6}, "η": {"r²SCAN": 0.19, "LAK": 0.3, "HSE06": 0.19}}, {"nucleus": "¹¹⁵In of atom 21", "is": "a metal with a share of the trapped electrons", "neighbours": "O at 2.17, 2.23, 2.29 and 2.30 Å; nearest metal Zn at 3.01 Å", "from_the_defect_Å": 4.04, "in_the_perfect_film": "O at 2.07, 2.07, 2.11, 2.28, 2.39 and 2.48 Å; nearest metal Zn at 3.10 Å", "moved_from_there_Å": 0.92, "s_electrons_gained_in_r²SCAN": 0.12, "in_the_perfect_film_in_r²SCAN": {"C_Q_MHz": -311, "η": 0.58}, "C_Q_MHz": {"r²SCAN": -253, "LAK": -264, "HSE06": -272}, "η": {"r²SCAN": 0.99, "LAK": 0.91, "HSE06": 0.96}}, {"nucleus": "¹¹⁵In of atom 15", "is": "a metal with a share of the trapped electrons", "neighbours": "O at 2.18, 2.18, 2.22, 2.28 and 2.46 Å; nearest metal Zn at 2.89 Å", "from_the_defect_Å": 3.85, "in_the_perfect_film": "O at 2.05, 2.17, 2.18, 2.21, 2.24 and 2.42 Å; nearest metal Ga at 3.12 Å", "moved_from_there_Å": 0.25, "s_electrons_gained_in_r²SCAN": 0.1, "in_the_perfect_film_in_r²SCAN": {"C_Q_MHz": -204, "η": 0.72}, "C_Q_MHz": {"r²SCAN": 202, "LAK": 205, "HSE06": 216}, "η": {"r²SCAN": 0.15, "LAK": 0.25, "HSE06": 0.18}}], "other_atoms_within_4_Å": {"columns": "the atom (and its neighbours), its distance from the defect in Å, C_Q in MHz in the perfect film in r²SCAN, the same here in r²SCAN, LAK and HSE06, and η here in r²SCAN", "rows": ["O 95 (InGaZn) 1.62 5.33 3.92 3.68 4.06 0.45", "Ga 26 (4 O) 2.26 12.5 21.4 21.5 22.2 0.61", "Zn 63 (4 O) 2.35 41.1 -11.3 -11.4 -11.8 0.80", "Zn 59 (4 O) 2.74 16.7 -14.0 -14.1 -14.4 0.92", "Ga 30 (4 O) 2.76 20.9 15.6 15.6 16.1 0.22", "O 107 (Ga2Zn) 2.81 5.09 5.27 4.86 5.45 0.29", "In 4 (5 O) 2.90 46 -61 -60 -67 0.40", "O 163 (GaZn2, was GaZn3) 2.96 2.81 4.67 4.26 4.86 0.72", "O 116 (InGaZn) 2.99 5.34 5.54 5.06 5.79 0.72", "O 72 (InGaZn) 3.02 4.43 -5.65 -5.36 -5.81 0.60", "O 81 (In4) 3.51 2.14 2.02 1.95 2.07 0.72", "Zn 69 (4 O, was 5 O) 3.58 -15.2 -18.7 -19.1 -19.7 0.18", "O 117 (InZn3) 3.67 3.05 -1.31 -1.21 -1.42 0.47", "O 98 (GaZn2) 3.68 5.18 5.59 5.27 5.72 0.54", "O 153 (In2Zn2, was In2Zn) 3.68 4.11 1.80 1.63 1.89 0.83", "Zn 57 (4 O) 3.74 -14.0 23.7 24.0 24.2 0.82", "O 131 (InGaZn2) 3.79 -2.73 2.63 2.45 2.73 0.68", "Zn 64 (4 O) 3.97 -27.3 18.0 18.4 18.5 0.62"]}, "run_times": ["r²SCAN ground state, with core levels and field gradients, in VASP, 2 runs (168 to 169 atoms): 675 to 925 s each on 16 vCPUs (AMD EPYC).", "LAK ground state, with core levels and field gradients, in VASP (169 atoms): 858 s on 16 vCPUs (Intel Xeon).", "HSE06 ground state, with core levels and field gradients, in VASP (169 atoms): 2,711 s on 16 vCPUs (Intel Xeon)."]}